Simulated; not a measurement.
{"formula": "Ga2Al3O8", "space_group": "C2/m", "property": "orbital make-up of the electronic states", "method": {"name": "r²SCAN, with Löwdin's projections of the states", "program": "our DFT code", "known_error": "In our tests on 61 crystals, our DFT code and VASP agreed within 0.05 eV on a centre and 1 point on a share nine times in ten, but another choice of orbitals often changes a share by 10 to 60% of itself, and typically moves a centre by 0.1 eV, or by 0.3 for an early metal's d and 0.7 for a metal's p."}, "notes": ["Our DFT code projects the states on free atoms' orbitals, made orthogonal by Löwdin's method, and our own script averages over energy, so counts and shares are approximate.", "A shell's centre is the mean energy of the middle 80% of its filled states, over all its element's atoms, and its marks are the means around their 10% and 90% points. Its count includes its share of the bonds, so a formally empty shell has one too.", "What a shell has below the lowest energy that is counted, as in the 2s bands of N, O and F, is left out, so its count can be short.", "Energies are from the Fermi level, and states are counted down to −12 eV, or −17 for Ga 4s. A shell may have gaps between its marks, so its centre is a mean and needn't be a level. Weight in a distant band can pull a mark far out, and the centre too.", "Densities of states are of both spins, and are converged to about 5%, except beside narrow peaks and in dips. Those at the Fermi level are averaged over about 0.1 eV, so beside a steep edge they take in its tail.", "The rest of the states lies in shells that aren't named, such as most elements' outer s, or in no orbital, as between the atoms.", "The remaining notes are on the crystal's structure and ground state.", "Without a U, r²SCAN can turn an insulating oxide or halide with moments into a metal.", "r²SCAN can give a metal moments that are too large, or that the real one lacks, and can choose the wrong order."], "structure": {"cell": {"a": 9.738, "b": 5.708, "c": 4.899, "beta": 111.75}, "sites": [["Ga", "4i", 0.3152, 0, 0.8567], ["Al", "2a", 0, 0, 0], ["Al", "4h", 0, 0.2595, 0.5], ["O", "4i", 0.1103, 0, 0.7439], ["O", "4i", 0.3874, 0, 0.2647], ["O", "8j", 0.1095, 0.2364, 0.2554]], "relaxed_in": "r²SCAN", "starting_structure": "a calculated one from the Alexandria database"}, "values": {"filled_shells": {"Ga 4s": {"electrons_per_atom": 0.5, "centre_eV": -6.07, "lower_mark_eV": -7.2, "upper_mark_eV": -3.6}, "Ga 4p": {"electrons_per_atom": 0.8, "centre_eV": -3.9, "lower_mark_eV": -6.0, "upper_mark_eV": -2.1}, "Al 3p": {"electrons_per_atom": 0.6, "centre_eV": -3.89, "lower_mark_eV": -5.8, "upper_mark_eV": -2.1}, "O 2p": {"electrons_per_atom": 5.0, "centre_eV": -2.86, "lower_mark_eV": -5.8, "upper_mark_eV": -0.8}}, "states_at_the_fermi_level_per_eV_per_atom": 0.25, "mean_states_per_eV_per_atom_in_ranges_from_the_fermi_level": {"−1.5 to 0 eV": 0.44, "−0.3 to 0 eV": 0.28, "0 to 0.3 eV": 0.23, "0 to 1.5 eV": 0.052}, "shares_at_the_fermi_level_percent": {"O 2p": 97, "Ga 4p": 1, "the rest": 2}, "states_at_the_fermi_level_per_eV_per_atom_of_its_element": {"Ga 4s": 0.001, "Ga 4p": 0.009, "Al 3p": 0.003, "O 2p": 0.39}}, "ground_state": {"method": "r²SCAN", "program": "our DFT code", "energy_above_hull_meV_per_atom": 94, "magnetic_order": "ferromagnetic"}, "notes_on_the_results": {"notes": ["Within 1.5 eV of the Fermi level the density of states, per eV and atom and averaged over about 0.1 eV, is highest (0.78) at the lower end of that range. Within 1.5 eV of the Fermi level it is lowest (0.000) at the upper end of that range."]}, "run_times": {"this_property": ["Our DFT code, r²SCAN single point with density of states (13 atoms, 8×8×8 k-mesh, 2,940-point k-mesh for the density of states, spin-polarised): 58 s on 16 vCPUs (AMD EPYC)."]}}